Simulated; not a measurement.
{"formula": "SmMnSbO", "space_group": "P4/nmm", "property": "lattice thermal conductivity", "of": {"temperature_K": 300}, "method": {"name": "the phonons' Boltzmann equation with three-phonon, four-phonon and isotope scattering but none by spins, and wave-like tunnelling between branches, on forces from r²SCAN", "program": "Our DFT code, phono3py 4.13 and FourPhonon 1.3, with our own scripts for the force constants", "known_error": "In our test of r²SCAN near 300 K on 44 crystals that are bonded in three dimensions, it lay typically 13% above single crystals' measured values and 50% above polycrystals', and one in ten was off by a factor of 2. None of those was a metal or a magnet, or held hydrogen."}, "notes": ["The crystal is taken as perfectly ordered, and any mixing of its elements on one kind of site, as in a solid solution, would usually lower the conductivity, and greatly if their masses differ widely.", "The conductivity is a mean over directions, for the perfect lattice as it is at 0 K, whether or not that survives to this temperature.", "The force constants were fitted to the forces in 90 randomly displaced supercells, with Born charges found by perturbation theory in our DFT code with PBEsol+U, on the crystal as relaxed in that, with a U of 3.9 eV on Mn.", "The forces are those of the antiferromagnetic state that was calculated, at 0 K. Heat that the spins carry is left out, and so is their scattering of phonons. That scattering would lower the lattice's part, above all where the spins are disordered. In our test at 300 K, MnF₂, MnO and MnTe, and NiO and Fe₂O₃ with a U, came out at 0.7 to 1.4 times their measured conductivities, but Cr₂O₃ at 3.4 times.", "The strongest bonds set the cubic forces' share, which says little of a loosely held atom.", "The carriers' medians are weighted by the heat that each mode carries, and that of the free path needn't be the product of the other two. These medians follow whichever modes still carry the heat, so more scattering can raise them.", "The carriers' speed along a direction is only its part that way, and the figures that name no direction are of the mean.", "Branches are counted from the lowest at each wavevector.", "The phonons' mesh has 1,575 wavevectors, and a listed mode's share of the heat is that of all its equivalent wavevectors together. The modes nearest Γ also stand for the longer waves that the mesh misses, so their shares, and those of the lowest frequencies, depend on the mesh.", "Tunnelling between branches is in the conductivity, and is left out of the shares of the heat and of the medians.", "The grains' walls are taken to scatter every phonon. The values by axis within one grain include tunnelling.", "The 4f levels of Sm, which scatter phonons and hold heat in a real crystal, are left out.", "The heat capacity and the diffusivity too are the vibrations' alone.", "Wavevectors q are in the reciprocal axes of the conventional cell.", "Our tests of these vibrations against measurement had no crystal with a partly filled 4f shell in the core.", "The values leave out spin–orbit coupling.", "The remaining notes are on the crystal's structure and ground state.", "Sm is calculated as trivalent, with its 4f electrons held in the core, so their moment and levels are left out. Its PAW file is pslibrary's, regenerated with an added f projector that was set by agreement with VASP.", "Sm's empty 4f level may really lie below the conduction band, and narrow the gap.", "The ground state's values with spin–orbit coupling are our DFT code's without it, plus the changes that VASP finds in r²SCAN, since our DFT code can't add it with our PAW files that hold 4f electrons in the core.", "r²SCAN can choose the wrong magnetic order, or give one to a crystal that really has none."], "caution": "Some of these results are doubtful; see the notes after them.", "values": {"conductivity_W_per_m_K": 5.9, "conductivity_by_axis_W_per_m_K": {"a": 7.4, "b": 7.4, "c": 2.9}, "isotopically_pure_conductivity_W_per_m_K": 5.9, "conductivity_in_100_nm_grains_W_per_m_K": 3.9, "conductivity_by_axis_within_one_100_nm_grain_W_per_m_K": {"a": 5.2, "b": 5.2, "c": 1.4}, "frequency_below_which_heat_is_carried_in_100_nm_grains_cm-1": {"50%": 75, "90%": 348}, "percent_of_heat_by_the_lowest_three_branches_in_100_nm_grains": 44, "lattice_thermal_diffusivity_mm2_per_s": 3.2, "isochoric_heat_capacity_MJ_per_m3_K": 1.85, "heat_carriers": {"median_free_path_nm": 23, "median_speed_km_per_s": 1.9, "median_lifetime_ps": 13, "percent_of_heat_capacity_that_carries_half_the_heat": 2.9}, "heat_carriers_along_the_best_direction": {"median_speed_km_per_s": 1.4, "median_lifetime_ps": 10, "percent_of_heat_capacity_that_carries_half_the_heat": 2.9}, "heat_carriers_along_the_worst_direction": {"median_speed_km_per_s": 1.5, "median_lifetime_ps": 45, "percent_of_heat_capacity_that_carries_half_the_heat": 0.22}, "frequency_below_which_heat_is_carried_cm-1": {"50%": 53, "90%": 204}, "percent_of_heat_by_frequency_cm-1": {"0 to 50": 47, "50 to 100": 32, "100 to 150": 5, "150 to 200": 5, "200 to 250": 1, "250 to 300": 0, "300 to 350": 2, "350 to 400": 4, "over 400": 3}, "percent_of_heat_by_branch": {"1": 18, "2": 16, "3": 25, "4": 6, "5": 7, "6": 5, "7 to 24": 24}, "modes_that_carry_the_most_heat": [{"branch": 3, "at": "q = (1/15, 0, 0)", "equivalent_wavevectors": 4, "frequency_cm-1": 24, "speed_km_per_s": 4.3, "lifetime_ps": 130, "percent_of_heat": 5.3}, {"branch": 1, "at": "q = (1/15, 0, 1/7)", "equivalent_wavevectors": 8, "frequency_cm-1": 16, "speed_km_per_s": 2.1, "lifetime_ps": 250, "percent_of_heat": 3.8}, {"branch": 2, "at": "q = (1/15, 1/15, 0)", "equivalent_wavevectors": 4, "frequency_cm-1": 20, "speed_km_per_s": 2.5, "lifetime_ps": 220, "percent_of_heat": 2.4}, {"branch": 3, "at": "q = (0, 0, 1/7)", "equivalent_wavevectors": 2, "frequency_cm-1": 18, "speed_km_per_s": 3.5, "lifetime_ps": 190, "percent_of_heat": 2.2}, {"branch": 3, "at": "q = (1/15, 0, 1/7)", "equivalent_wavevectors": 8, "frequency_cm-1": 29, "speed_km_per_s": 3.9, "lifetime_ps": 34, "percent_of_heat": 1.9}, {"branch": 2, "at": "q = (1/15, 0, 0)", "equivalent_wavevectors": 4, "frequency_cm-1": 14, "speed_km_per_s": 2.5, "lifetime_ps": 120, "percent_of_heat": 1.7}, {"branch": 2, "at": "q = (1/15, 0, 1/7)", "equivalent_wavevectors": 8, "frequency_cm-1": 18, "speed_km_per_s": 2.4, "lifetime_ps": 60, "percent_of_heat": 1.2}, {"branch": 2, "at": "q = (1/15, 1/15, 1/7)", "equivalent_wavevectors": 8, "frequency_cm-1": 22, "speed_km_per_s": 2.4, "lifetime_ps": 65, "percent_of_heat": 1.2}], "heat_capacity_weighted_anharmonic_linewidth_percent_of_frequency": 1.2, "cubic_forces_at_classical_thermal_displacements_percent_of_harmonic": 18, "four_phonon_percent_of_heat_carrying_phonons_scattering": 8, "tunnelling_percent_of_conductivity": 2}, "structure": {"origin_choice": 2, "cell": {"a": 4.135, "c": 9.51}, "sites": [["Sm", "2c", 0.25, 0.25, 0.3866], ["Mn", "2a", 0.75, 0.25, 0], ["Sb", "2c", 0.25, 0.25, 0.8154], ["O", "2b", 0.75, 0.25, 0.5]], "relaxed_in": "r²SCAN", "starting_structure": "a calculated one from the Materials Project"}, "ground_state": {"method": "r²SCAN", "program": "our DFT code", "energy_above_hull_meV_per_atom": 0, "magnetic_order_without_4f_moments": "antiferromagnetic"}, "notes_on_the_results": {"notes": ["The conductivity would be 10% higher without four-phonon scattering, and 5% lower in the relaxation-time approximation.", "Our own correction for the longest sound waves, which phono3py's mesh samples poorly, gives 9% of the conductivity.", "By the fitted force constants, the lowest optical mode at Γ is 55 cm⁻¹, moving the atoms mostly perpendicular to c, with 48% of its kinetic energy on Sm, 29% on Sb and 19% on Mn; and the lowest mode of the waves that double the cell, at Z, is 33 cm⁻¹, moving the atoms mostly perpendicular to c, with 87% of its kinetic energy on Sm. Under 40 cm⁻¹ the fit can be off by tens of cm⁻¹, and can hide a weak instability. A mode can be low because its atoms are heavy, so these shares needn't show which atom is held most loosely.", "A separate calculation of its harmonic spectrum, by frozen waves, found no imaginary mode at its own wavevectors.", "The remaining notes are on the crystal's structure and ground state.", "Without a U, the gap in r²SCAN of a compound with moments on an open d shell can be several times too narrow."]}, "run_times": {"this_property": ["Drawing of randomly displaced supercells: 1 s on 4 vCPUs (AMD EPYC).", "Our DFT code, r²SCAN single point, 94 runs (spin-polarised): from 10 s (32 atoms, 2×2×2 k-mesh) to 54 s (40 atoms, 3×3×3 k-mesh) on 16 vCPUs (AMD EPYC), summing to 28 min.", "Our DFT code, PBEsol+U single point, 2 runs (8 atoms, spin-polarised): 15 s (64 k-points) and 41 s (256 k-points) on 4 vCPUs.", "Our DFT code, PBEsol+U relaxation (8 atoms, 100 k-points, spin-polarised, 7 steps): 98 s on 4 vCPUs (Intel Xeon).", "Our DFT code, PBEsol+U single point with band energies, 2 runs (8 atoms, 256 k-points, spin-polarised): 36 s (bands at 20 k-points) and 65 s (bands at 92 k-points) on 4 vCPUs (Intel Xeon).", "Our DFT code, PBEsol+U DFPT permittivity and Born charges with their ground state (8 atoms, 128 k-points, 128-point k-mesh for the field's response in a reduced basis, 1,344-point k-mesh for the sum of the electric susceptibility, spin-polarised): 1.9 min on 16 vCPUs (AMD EPYC).", "phono3py and FourPhonon, phonon Boltzmann transport with three-phonon scattering and randomly sampled four-phonon processes, after a fit of force constants to given forces (8 atoms, 1,575 three-phonon q-points): 3.6 min on 16 vCPUs (AMD EPYC).", "Together these used 9.3 vCPU-hours."]}}